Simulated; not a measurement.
{"material": "amorphous MgSiO₃ on monolayer MoS₂", "family": "amorphous insulators on monolayer channels", "design": {"channel": "MoS2", "host": "Si", "guest": "Mg", "share": 0.5, "nitrogen": 0}, "what": "one cell of amorphous MgSiO₃", "formula": "Mg24O72Si24", "method": "Quenched from the melt with the learned potential PET-MAD, which also gave the vibrations, and relaxed with its cell in r²SCAN (our DFT code). The gap with vibrations is from one snapshot, so its difference from the gap at rest is noisy. A gap is at Γ. It passes over one filled level for every 20 anions, and up to as many empty ones that are spread over fewer than ten atoms. The optical permittivity is from r²SCAN in VASP.", "check_against_measurements": {"summary": "This method failed its check, against 20 barriers for holes by photoemission on MoS₂ and WS₂ of one or more layers. A change of insulator was 1.31 eV off (root mean square), where 0.5 was allowed and predicting no change gives 1.28. The values were 1.0 eV off, and the worst, one each of TiO₂ and ZnO, 2.5 eV. Three changes of channel on silica were 0.95 eV off, against 0.57. Six conduction edges by internal photoemission were from 0.4 eV too low to 1.4 eV too high. These figures are from before hydrogen was tethered to the anions in the melt. The channel's gap, which the barrier for electrons subtracts, is unchecked, as are the density, the permittivity and the bonds.", "properties": {}}, "caveats": ["By our own rule, a cell is partly crystallised if its cations' strongest Bragg peak is over half a perfect crystal's. Glassy ones have 0.15 to 0.4 of it, and some lie between.", "The hybrid's gaps of these glasses can miss those of real films by about 2 eV either way. Silica's is 9.9 eV against a measured 8.9 (Afanas'ev and Stesmans, 2000)."], "quench_ps": 14.4, "partly_crystallised": false, "density_g_cm3": 2.647, "optical_permittivity_zz": 2.421, "gap_ev": {"r2scan": 4.739, "hse06": 5.852, "dielectric_dependent_pbe0": 8.247, "dielectric_dependent_pbe0_with_vibrations": 7.995}, "cations": {"Mg": {"anions_around": 4.625, "median_bond_angstrom": 2.018}, "Si": {"anions_around": 4.0, "median_bond_angstrom": 1.628}}, "largest_force_left_ev_angstrom": 0.019, "structure_from_learned_potential": {"lattice_angstrom": [[11.466, 0.0, 0.0], [0.0, 11.466, 0.0], [0.0, 0.0, 11.466]], "sites_fractional": [["O", 0.5264, 0.0124, 0.5556], ["Mg", 0.0626, 0.7851, 0.6569], ["O", 0.4862, 0.0022, 0.9637], ["O", 0.9605, 0.5066, 0.9551], ["Mg", 0.0434, 0.6841, 0.3364], ["O", 0.3503, 0.3113, 0.9248], ["Mg", 0.6895, 0.4648, 0.0623], ["Si", 0.4028, 0.5225, 0.395], ["O", 0.4452, 0.2274, 0.4958], ["Mg", 0.1675, 0.1059, 0.6815], ["O", 0.7457, 0.8702, 0.2825], ["O", 0.1207, 0.946, 0.5941], ["O", 0.3057, 0.8482, 0.4786], ["Si", 0.2287, 0.6551, 0.1381], ["O", 0.5591, 0.7913, 0.3968], ["O", 0.341, 0.4218, 0.6731], ["O", 0.9037, 0.726, 0.9272], ["O", 0.6587, 0.1095, 0.0951], ["Si", 0.1801, 0.8237, 0.9376], ["Si", 0.5981, 0.7863, 0.7261], ["O", 0.1546, 0.3753, 0.7975], ["O", 0.0062, 0.1522, 0.6867], ["O", 0.9575, 0.8301, 0.3077], ["O", 0.4939, 0.8711, 0.7786], ["O", 0.0758, 0.0699, 0.185], ["Mg", 0.6147, 0.6291, 0.4605], ["Si", 0.6034, 0.8461, 0.2779], ["O", 0.1377, 0.4874, 0.5853], ["Mg", 0.6179, 0.0562, 0.7128], ["Mg", 0.0071, 0.2452, 0.5424], ["O", 0.6321, 0.3472, 0.6842], ["Si", 0.4408, 0.8702, 0.9143], ["O", 0.8085, 0.0548, 0.6902], ["Mg", 0.771, 0.3551, 0.5869], ["Si", 0.8133, 0.1586, 0.367], ["O", 0.6797, 0.1194, 0.3369], ["O", 0.017, 0.3786, 0.1978], ["Mg", 0.462, 0.4408, 0.9433], ["O", 0.8521, 0.2516, 0.8262], ["Si", 0.8567, 0.9035, 0.371], ["O", 0.7721, 0.4983, 0.7865], ["O", 0.5096, 0.5676, 0.3069], ["O", 0.0562, 0.2073, 0.389], ["Si", 0.8155, 0.918, 0.6431], ["O", 0.6292, 0.3727, 0.9229], ["Si", 0.2144, 0.2795, 0.8897], ["O", 0.6791, 0.7173, 0.8128], ["Mg", 0.8402, 0.6668, 0.7751], ["O", 0.4817, 0.5078, 0.5124], ["Mg", 0.4048, 0.1464, 0.8725], ["Si", 0.5922, 0.104, 0.2262], ["O", 0.3339, 0.4124, 0.3464], ["O", 0.3673, 0.6726, 0.1652], ["O", 0.7686, 0.6521, 0.3565], ["O", 0.2387, 0.2151, 0.2626], ["Si", 0.2179, 0.9619, 0.4961], ["Mg", 0.9608, 0.8794, 0.8869], ["O", 0.3028, 0.8918, 0.9126], ["O", 0.6999, 0.9006, 0.9968], ["O", 0.1632, 0.741, 0.2283], ["O", 0.2957, 0.6874, 0.6386], ["O", 0.9663, 0.6249, 0.6651], ["Mg", 0.8084, 0.7155, 0.2075], ["Si", 0.2528, 0.7117, 0.51], ["O", 0.8573, 0.2191, 0.2492], ["O", 0.4625, 0.1518, 0.7126], ["O", 0.8871, 0.0382, 0.3707], ["Si", 0.906, 0.6214, 0.0203], ["Si", 0.1313, 0.1315, 0.3009], ["O", 0.7625, 0.6172, 0.0558], ["Mg", 0.7386, 0.2392, 0.9587], ["Mg", 0.4217, 0.5809, 0.6689], ["Mg", 0.4755, 0.855, 0.5245], ["O", 0.5446, 0.7147, 0.6171], ["O", 0.9005, 0.8423, 0.7217], ["O", 0.5955, 0.7366, 0.1808], ["O", 0.4881, 0.7579, 0.9746], ["O", 0.949, 0.0525, 0.8903], ["O", 0.1215, 0.2727, 0.9953], ["O", 0.4948, 0.1988, 0.2237], ["Mg", 0.387, 0.2493, 0.3351], ["Si", 0.4337, 0.1144, 0.5775], ["O", 0.81, 0.3475, 0.0772], ["Mg", 0.4801, 0.3539, 0.6037], ["Si", 0.6436, 0.4389, 0.793], ["O", 0.9377, 0.3981, 0.6257], ["O", 0.5238, 0.5167, 0.7965], ["O", 0.1974, 0.5166, 0.1445], ["Si", 0.9054, 0.1288, 0.7784], ["O", 0.8275, 0.2321, 0.4851], ["O", 0.1805, 0.263, 0.5996], ["O", 0.1098, 0.813, 0.8187], ["O", 0.6785, 0.8907, 0.6697], ["O", 0.9586, 0.5409, 0.4388], ["O", 0.3114, 0.6287, 0.4115], ["O", 0.7332, 0.493, 0.4985], ["O", 0.5447, 0.9663, 0.2347], ["Mg", 0.0902, 0.8967, 0.2013], ["Mg", 0.1811, 0.3788, 0.2643], ["Mg", 0.9234, 0.4095, 0.8102], ["Si", 0.9997, 0.5196, 0.5804], ["O", 0.9563, 0.6479, 0.1494], ["O", 0.8116, 0.4418, 0.2818], ["O", 0.1805, 0.0065, 0.3671], ["O", 0.2059, 0.7006, 0.004], ["O", 0.2303, 0.1455, 0.8401], ["O", 0.6605, 0.1041, 0.8754], ["O", 0.3018, 0.0591, 0.5637], ["Mg", 0.0757, 0.0941, 0.0145], ["Mg", 0.6562, 0.7386, 0.9821], ["O", 0.8325, 0.8778, 0.5085], ["O", 0.1142, 0.721, 0.4924], ["Mg", 0.0785, 0.4328, 0.0508], ["Si", 0.2075, 0.3852, 0.6591], ["Si", 0.8814, 0.3465, 0.1999], ["Si", 0.8188, 0.5276, 0.3938], ["Si", 0.6326, 0.0195, 0.985], ["Si", 0.4971, 0.6268, 0.1755], ["O", 0.0977, 0.908, 0.0207], ["O", 0.531, 0.5285, 0.0806]]}, "structure_after_r2scan": {"lattice_angstrom": [[11.769, -0.067, -0.294], [-0.067, 11.483, -0.257], [-0.294, -0.257, 11.198]], "sites_fractional": [["O", 0.5127, 0.0112, 0.553], ["Mg", 0.0522, 0.7868, 0.6448], ["O", 0.4875, 0.999, 0.9635], ["O", 0.957, 0.5108, 0.9539], ["Mg", 0.0481, 0.6864, 0.3178], ["O", 0.3611, 0.3064, 0.9379], ["Mg", 0.6974, 0.4654, 0.072], ["Si", 0.4034, 0.5209, 0.3902], ["O", 0.4305, 0.2231, 0.5006], ["Mg", 0.1626, 0.1079, 0.6823], ["O", 0.7475, 0.8666, 0.2816], ["O", 0.1164, 0.9423, 0.5859], ["O", 0.2992, 0.8449, 0.4753], ["Si", 0.2327, 0.6594, 0.1306], ["O", 0.567, 0.7948, 0.3981], ["O", 0.3394, 0.4271, 0.6771], ["O", 0.9115, 0.7323, 0.9378], ["O", 0.6514, 0.1132, 0.1015], ["Si", 0.1889, 0.8256, 0.9277], ["Si", 0.6043, 0.7876, 0.7199], ["O", 0.1719, 0.3816, 0.8171], ["O", 0.0052, 0.1498, 0.6917], ["O", 0.959, 0.8348, 0.305], ["O", 0.5051, 0.8751, 0.7715], ["O", 0.0629, 0.0709, 0.1833], ["Mg", 0.617, 0.6286, 0.4592], ["Si", 0.6084, 0.8458, 0.2785], ["O", 0.132, 0.4902, 0.6051], ["Mg", 0.6115, 0.0516, 0.7104], ["Mg", 0.0025, 0.2487, 0.5524], ["O", 0.6294, 0.3431, 0.6775], ["Si", 0.4442, 0.867, 0.9032], ["O", 0.8074, 0.0541, 0.691], ["Mg", 0.767, 0.3606, 0.5878], ["Si", 0.8122, 0.1652, 0.3667], ["O", 0.6774, 0.1347, 0.3406], ["O", 0.0177, 0.3809, 0.199], ["Mg", 0.4696, 0.4371, 0.9377], ["O", 0.8508, 0.2492, 0.8264], ["Si", 0.861, 0.907, 0.3689], ["O", 0.7677, 0.4998, 0.783], ["O", 0.5077, 0.5716, 0.3096], ["O", 0.051, 0.1939, 0.4026], ["Si", 0.8137, 0.9176, 0.6428], ["O", 0.6339, 0.3726, 0.9202], ["Si", 0.2253, 0.2812, 0.9044], ["O", 0.6857, 0.723, 0.8101], ["Mg", 0.8421, 0.6724, 0.7767], ["O", 0.4784, 0.502, 0.5124], ["Mg", 0.4016, 0.139, 0.881], ["Si", 0.5864, 0.1038, 0.2298], ["O", 0.3397, 0.4098, 0.3281], ["O", 0.3702, 0.6687, 0.1585], ["O", 0.7725, 0.6539, 0.3619], ["O", 0.2258, 0.2131, 0.2709], ["Si", 0.2132, 0.9573, 0.4933], ["Mg", 0.9715, 0.8813, 0.889], ["O", 0.3091, 0.8864, 0.8938], ["O", 0.6927, 0.8983, 0.0073], ["O", 0.1694, 0.7477, 0.2213], ["O", 0.3036, 0.6915, 0.6386], ["O", 0.9611, 0.6324, 0.664], ["Mg", 0.8123, 0.715, 0.2131], ["Si", 0.2523, 0.7083, 0.5081], ["O", 0.8562, 0.226, 0.2514], ["O", 0.4592, 0.1486, 0.7219], ["O", 0.8778, 0.0427, 0.3672], ["Si", 0.9063, 0.625, 0.0238], ["Si", 0.1223, 0.1297, 0.306], ["O", 0.7664, 0.6202, 0.0525], ["Mg", 0.7379, 0.2371, 0.9518], ["Mg", 0.4237, 0.5837, 0.6691], ["Mg", 0.4698, 0.85, 0.5182], ["O", 0.5436, 0.7102, 0.611], ["O", 0.8951, 0.8437, 0.7264], ["O", 0.5928, 0.7341, 0.1776], ["O", 0.4867, 0.7517, 0.9581], ["O", 0.954, 0.055, 0.8941], ["O", 0.1383, 0.2777, 0.0119], ["O", 0.4809, 0.1848, 0.2255], ["Mg", 0.3788, 0.2434, 0.3342], ["Si", 0.4237, 0.1123, 0.5822], ["O", 0.8173, 0.3467, 0.0681], ["Mg", 0.4729, 0.3561, 0.6058], ["Si", 0.6438, 0.4379, 0.7907], ["O", 0.9359, 0.4012, 0.639], ["O", 0.5286, 0.515, 0.7935], ["O", 0.1934, 0.5235, 0.1381], ["Si", 0.9073, 0.128, 0.7803], ["O", 0.8321, 0.2389, 0.4903], ["O", 0.1742, 0.2661, 0.6122], ["O", 0.1078, 0.8132, 0.8102], ["O", 0.6789, 0.8876, 0.6558], ["O", 0.9531, 0.5269, 0.4456], ["O", 0.3112, 0.6237, 0.4081], ["O", 0.7299, 0.4919, 0.4925], ["O", 0.5501, 0.964, 0.237], ["Mg", 0.097, 0.9023, 0.2], ["Mg", 0.1876, 0.3776, 0.2462], ["Mg", 0.9073, 0.4093, 0.8151], ["Si", 0.997, 0.5181, 0.5899], ["O", 0.9567, 0.6428, 0.1606], ["O", 0.8094, 0.4485, 0.2697], ["O", 0.1769, 0.0005, 0.36], ["O", 0.2118, 0.7036, 0.994], ["O", 0.2292, 0.1452, 0.8496], ["O", 0.6631, 0.094, 0.8774], ["O", 0.2933, 0.0578, 0.5689], ["Mg", 0.0856, 0.0989, 0.0151], ["Mg", 0.6508, 0.7357, 0.9822], ["O", 0.8428, 0.8798, 0.5075], ["O", 0.1163, 0.711, 0.4855], ["Mg", 0.0726, 0.435, 0.0472], ["Si", 0.2077, 0.39, 0.6734], ["Si", 0.8848, 0.3484, 0.198], ["Si", 0.8177, 0.5278, 0.3951], ["Si", 0.6312, 0.017, 0.989], ["Si", 0.4974, 0.6252, 0.1747], ["O", 0.1186, 0.9146, 0.0169], ["O", 0.5381, 0.5258, 0.081]]}, "run_times": ["r²SCAN and HSE06 on the channel in our DFT code, 2 runs (3 to 12 atoms): 8 to 30 s each on 16 vCPUs (AMD EPYC, Intel Xeon).", "melt, quench and vibrations of the glass with PET-MAD, 6 runs (120 atoms): 3,242 to 4,259 s each on 4 vCPUs (AMD EPYC).", "r²SCAN relaxation of the glass in our DFT code, 6 runs (120 atoms): 161 to 710 s each on 16 vCPUs (Intel Xeon).", "levels of the glass in our DFT code, once with HSE06 and twice with dielectric-dependent PBE0, 6 runs (120 atoms): 285 to 844 s each on 16 vCPUs (AMD EPYC, Intel Xeon).", "melt and quench of the film with PET-MAD, 16 runs (147 atoms): 1,619 to 2,814 s each on 4 vCPUs (AMD EPYC).", "relaxation of the sheet on the film with PET-MAD and D3, 16 runs (183 atoms): 581 to 711 s each on 4 vCPUs (AMD EPYC).", "r²SCAN+rVV10 relaxation of the stack in our DFT code, 16 runs (183 atoms): 52 to 337 s each on 16 vCPUs (AMD EPYC, Intel Xeon)."]}